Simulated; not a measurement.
{"formula": "ZnSnAs2", "space_group": "I-42d", "property": "the band gap in LAK, TASK, mTASK or HLE17, semilocal stand-ins for a hybrid", "method": {"name": "a meta-GGA made for gaps, starting from the crystal as relaxed in r²SCAN+rVV10", "program": "VASP 6.6.1", "settings": {"functional": "LAK"}, "run_in": "LAK", "in_general": "Each meta-GGA is self-consistent on the ground state's structure and magnetic order, without spin–orbit coupling. In our tests against measured gaps, mean errors for s–p semiconductors and wide-gap insulators were: TASK +0.1 and −0.5 eV, mTASK +0.4 and +0.5, LAK −0.2 and −2.4, HLE17 −0.3 and −1.7, and r²SCAN −0.6 and −2.5. All were low for oxides with empty d shells, and TASK averaged −0.7 in oxides and fluorides. VASP gives the levels, and our own scripts find the band edges. Any check in GPAW calls Libxc through a wrapper of our own for LAK and HLE17, and makes some of its PAW files afresh."}, "values": {"band_gap_in_LAK_in_eV": 0.78, "excess_of_the_least_direct_gap_over_the_band_gap_in_LAK_in_eV": 0}, "structure": {"cell": {"a": 5.84, "c": 11.715}, "sites": [["Zn", "4a", 0, 0, 0], ["Sn", "4b", 0, 0, 0.5], ["As", "8d", 0.2262, 0.25, 0.125]], "relaxed_in": "r²SCAN+rVV10", "starting_structure": "a measured one from the Crystallography Open Database"}, "notes_on_the_results": {"notes": ["Band gap in LAK, by VASP, on the structure that r²SCAN+rVV10 gave: 0.78 eV, direct, at Γ.", "Band gap in r²SCAN+rVV10 itself, by our DFT code in the ground state: 0.37 eV, direct, at Γ."]}, "run_times": {"this_calculation": ["VASP, LAK ground state and band-edge search (8 atoms, 5×5×5 k-mesh): 2.3 min on 16 vCPUs (AMD EPYC)."]}}